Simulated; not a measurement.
{"formula": "TiO(SO4)", "space_group": "C2/c", "property": "lattice thermal conductivity", "of": {"temperature_K": 300}, "method": {"name": "harmonic phonons by finite displacements in r²SCAN", "program": "Our DFT code for the forces and phonopy 4.13 for the interpolation, with our own scripts for the force constants and sums", "known_error": "In our tests of r²SCAN, 11 of 136 crystals with a measured structure had an imaginary mode, and in 7 crystals whose lowest mode was at 20i to 73i cm⁻¹, VASP's lay within 9 cm⁻¹ of it."}, "notes": ["The remaining notes are on the crystal's structure and ground state.", "In a wide-gap oxide of Ti, V, Nb, Ta, Mo or W, the gap in r²SCAN is typically 0 to 15% below the measured edge of absorption, by our tests."], "values": {"conductivity_W_per_m_K": null}, "structure": {"cell": {"a": 5.145, "b": 13.783, "c": 9.489, "beta": 89.94}, "sites": [["Ti", "4c", 0.25, 0.25, 0], ["Ti", "4e", 0, 0.0887, 0.25], ["S", "8f", 0.2499, 0.3919, 0.4331], ["O", "8f", 0.0092, 0.3481, 0.0851], ["O", "8f", 0.0515, 0.1851, 0.5912], ["O", "8f", 0.201, 0.1709, 0.1566], ["O", "8f", 0.2219, 0.0313, 0.6698], ["O", "8f", 0.2268, 0.0699, 0.4216]], "relaxed_in": "r²SCAN", "starting_structure": "a calculated one from the Materials Project"}, "ground_state": {"method": "r²SCAN", "program": "our DFT code", "energy_above_hull_meV_per_atom": 0, "magnetic_order": "none"}, "notes_on_the_results": {"notes": ["No conductivity was calculated, since the Boltzmann equation needs every phonon to be real.", "There are imaginary modes at 2 of the 6 wavevectors that were calculated. The lowest calculated mode is 38i cm⁻¹ at Γ. It has 78% of its kinetic energy on Ti and 19% on O. Ti moves furthest. So the crystal would distort at 0 K, unless zero-point motion prevents it. Heat can make such a structure stable, which harmonic phonons can't show. The interpolation between the waves goes down to 64i cm⁻¹, which may be its own error."]}, "run_times": {"this_property": ["Our DFT code, r²SCAN single point (28 atoms, 48 k-points): 27 s on 4 vCPUs (AMD EPYC).", "Our DFT code, r²SCAN single point, 199 runs: from 10 s (28 atoms, 48 k-points) to 29 s (56 atoms, 24 k-points) on 16 vCPUs (AMD EPYC), summing to 66 min.", "Our DFT code, r²SCAN DFPT permittivity and Born charges with their ground state (28 atoms, 45 k-points, further k-points of its own for the field's response): 19 s on 16 vCPUs (AMD EPYC).", "phonopy, phonon spectrum and thermal properties from given force constants (28 atoms): 14 s on 4 vCPUs (AMD EPYC).", "phonopy, phonon density of states from given force constants (28 atoms): 6 s on 4 vCPUs (AMD EPYC).", "Together these used 18 vCPU-hours."]}}